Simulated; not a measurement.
{"formula": "InGaO3", "space_group": "P6_3/mmc", "property": "Bader charges", "method": {"name": "r²SCAN, with Bader's analysis of the density", "program": "our DFT code", "known_error": "In our tests on over 100 crystals, our DFT code's and VASP's mean charges of an element differed by 0.01 e in the median, and by about 0.3 e at most, in perchlorates, where our DFT code's match a calculation with all the electrons."}, "notes": ["A Bader charge is not an oxidation state: in a salt it's usually smaller, and in an alloy it also counts how the atoms share the space.", "Our own script averages the atoms' charges, and gives any maximum of the density on a bond between two like atoms of a non-metal or metalloid to those atoms.", "The remaining notes are on the crystal's structure and ground state.", "The gap of an oxide of Zn, Cd, In or tetravalent Sn in r²SCAN is often half the real one."], "values": {"mean_charges_e": {"In": 1.97, "Ga": 1.98, "O": -1.32}, "mean_basin_volumes_Å3": {"In": 11.4, "Ga": 8.0, "O": 12.7}}, "structure": {"cell": {"a": 3.321, "c": 12.046}, "sites": [["In", "2a", 0, 0, 0], ["Ga", "2c", "1/3", "2/3", 0.25], ["O", "2b", 0, 0, 0.25], ["O", "4f", "1/3", "2/3", 0.0875]], "relaxed_in": "r²SCAN", "starting_structure": "a measured one from the Crystallography Open Database"}, "ground_state": {"method": "r²SCAN", "program": "our DFT code", "energy_above_hull_meV_per_atom": 0, "magnetic_order": "none"}, "run_times": {"this_property": ["Our DFT code, r²SCAN single point with Bader charges (10 atoms, 363 k-points): 5 s on 4 vCPUs (AMD EPYC)."]}}